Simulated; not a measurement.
{"formula": "Pt5Cu2Si", "space_group": "Pbam", "property": "electric field gradients and quadrupole couplings", "method": {"name": "r²SCAN", "program": "dft", "known_error": "These runs use's own PAW data, which differ from the ground state's."}, "notes": ["The gradients are for atoms at rest. Vzz is the tensor's principal value of largest size. A coupling is the size of eQVzz/h, for the isotope's tabulated quadrupole moment Q (Stone, IAEA, INDC(NDS)-0833, 2021). A site's number counts its element's sites in the structure's order.", "Spin–orbit coupling is left out, which can move the gradients at and beside Pt. In our tests it moved some heavy elements' by next to nothing, and Bi's in Bi₂Se₃ by over half."], "caution": "Some of these results are doubtful; see the notes after them.", "structure": {"cell": {"a": 5.361, "b": 10.35, "c": 4.029}, "sites": [["Pt", "2a", 0, 0, 0], ["Pt", "4g", 0.0807, 0.2692, 0], ["Pt", "4h", 0.1845, 0.6013, 0.5], ["Cu", "4h", 0.1663, 0.8576, 0.5], ["Si", "2c", 0, 0.5, 0]], "relaxed_in": "r²SCAN", "starting_structure": "a calculated one from the Alexandria database"}, "values": {"sites": {"Pt1": {"Vzz_1e21_V_per_m2": 10.5, "asymmetry": 0.6, "Vzz_axis": "at 61° to its shortest bond (to Cu)"}, "Pt2": {"Vzz_1e21_V_per_m2": 7.7, "asymmetry": 0.79, "Vzz_axis": "towards a neighbouring Si"}, "Pt3": {"Vzz_1e21_V_per_m2": -4.99, "asymmetry": 0.5, "Vzz_axis": "at 87° to its shortest bond (to Si)"}, "Cu": {"Vzz_1e21_V_per_m2": 1.44, "asymmetry": 0.03, "isotope": "63Cu", "quadrupole_coupling_size_MHz": 7.65, "highest_NQR_line_MHz": 3.82}, "Si": {"Vzz_1e21_V_per_m2": 2.97, "asymmetry": 0.49}}}, "ground_state": {"method": "r²SCAN", "program": "dft", "energy_above_hull_meV_per_atom": 34, "magnetic_order": "none"}, "notes_on_the_results": {"notes": ["By Löwdin's projections in the DFT code, Pt1's d orbitals hold 9.12 electrons, and dxy + dx²−y² − (dxz + dyz)/2 − dz² is +0.02, with z along the axis of Vzz; Pt2's d orbitals hold 9.10 electrons, and dxy + dx²−y² − (dxz + dyz)/2 − dz² is +0.10, with z along the axis of Vzz; Pt3's d orbitals hold 9.08 electrons, and dxy + dx²−y² − (dxz + dyz)/2 − dz² is −0.10, with z along the axis of Vzz. These counts move charge from anions to cations, so they compare only between sites with like neighbours, and to about 0.03 electron. A positive imbalance makes Vzz more positive, but uneven p orbitals, which aren't counted, often outweigh it.", "The gradient at Pt1, Pt2 and Pt3 is what is left of large parts that cancel.", "At Cu and Si, a coarser mesh of k-points may change the gradient by up to a quarter, or by 0.04 × 10²¹ V/m² where it is small.", "We haven't compared a gradient at Pt1, Pt2 and Pt3 with measurement, so the known error doesn't cover it."]}, "run_times": {"this_property": ["r²SCAN single point with electric field gradients (16 atoms, 864 k-points): 57 s on 4 vCPUs (AMD EPYC).", "r²SCAN single point with electric field gradients on a coarser k-mesh as a check (16 atoms, 400 k-points): 82 s on 4 vCPUs (Intel Xeon).", "r²SCAN single point (16 atoms, 400 k-points): 24 s on 16 vCPUs (AMD EPYC).", "Together these used 16 vCPU-minutes."]}}